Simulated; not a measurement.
{"formula": "AgP15", "space_group": "P-1", "property": "band gap", "method": {"name": "HSE06, without phonons or spin–orbit coupling, but for the values that name the coupling", "program": "dft", "known_error": "In our tests on 80 compounds of Cu or Ag, HSE06 missed the measured gap by 0.35 eV on average, and was usually too narrow."}, "notes": ["HSE06's band edges were sought on its k-mesh, at points where the ground state's bands lie at or near their edges, and where its own levels pointed to a narrower gap. So a place that symmetry doesn't fix is usually taken from those bands, and is only rough.", "Coordinates of k are in the reciprocal axes of the conventional cell."], "values": {"band_gap_eV": 1.64, "gap_type": "indirect", "valence_top_at": "near k = (0.03, 0.33, 0.35)", "conduction_bottom_at": "zone-boundary point k = (0.5, −0.5, 0)", "least_direct_gap_eV": 1.83, "least_direct_gap_at": "near k = (0.38, −0.65, 0.01)", "band_gap_with_spin_orbit_eV": 1.64}, "structure": {"cell": {"a": 6.986, "b": 8.995, "c": 11.19, "alpha": 100.17, "beta": 99.12, "gamma": 106.04}, "sites": [["Ag", "2i", 0.1678, 0.2754, 0.5006], ["P", "2i", 0.0398, 0.8372, 0.3475], ["P", "2i", 0.0568, 0.4525, 0.2275], ["P", "2i", 0.1099, 0.2362, 0.8538], ["P", "2i", 0.1206, 0.6519, 0.6434], ["P", "2i", 0.1682, 0.8271, 0.0722], ["P", "2i", 0.1813, 0.4949, 0.9027], ["P", "2i", 0.1966, 0.0773, 0.1479], ["P", "2i", 0.2446, 0.6856, 0.3464], ["P", "2i", 0.2684, 0.0797, 0.3506], ["P", "2i", 0.2797, 0.8825, 0.7758], ["P", "2i", 0.3667, 0.5488, 0.6286], ["P", "2i", 0.4111, 0.7758, 0.21], ["P", "2i", 0.459, 0.5674, 0.8262], ["P", "2i", 0.449, 0.9979, 0.651], ["P", "2i", 0.4857, 0.177, 0.095]], "relaxed_in": "r²SCAN+rVV10", "starting_structure": "a calculated one from the Materials Project"}, "ground_state": {"method": "r²SCAN+rVV10", "program": "dft", "energy_above_hull_meV_per_atom": 6, "band_gap_eV": 1.16, "magnetic_order": "none"}, "notes_on_the_results": {"notes": ["Spin–orbit coupling doesn't change the gap in r²SCAN on this structure, and so is taken not to change HSE06's."]}, "run_times": {"this_property": ["HSE06 single point with band energies (32 atoms, 18 k-points, bands at 4 k-points): 2.3 min on 32 vCPUs (AMD EPYC).", "r²SCAN single point (32 atoms, 18 k-points): 18 s on 4 vCPUs (Intel Xeon 6975P-C).", "r²SCAN single point (32 atoms, 72 k-points): 4 s on one H100 GPU.", "r²SCAN single point with band energies, 3 runs (32 atoms, 18 k-points): from 4 s (bands at 30 k-points) to 5 s (bands at 82 k-points) on one H100 GPU, summing to 14 s.", "r²SCAN single point with band energies (32 atoms, 18 k-points, bands at 15 k-points): 47 s on 4 vCPUs (Intel Xeon 6975P-C).", "r²SCAN single point with band energies (32 atoms, 18 k-points, bands at 15 k-points): 8 s on 16 vCPUs (AMD EPYC).", "r²SCAN+SOC single point with band energies (32 atoms, 18 k-points, with a search for the band edges): 83 min on 16 vCPUs (Intel Xeon).", "Together these used 23 vCPU-hours and 18 s of an H100.", "Of these, the runs added for a study of the band edges with spin–orbit coupling used 22 vCPU-hours and 18 s of an H100."]}}